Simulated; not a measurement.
{"formula": "Pd8AlGe2", "space_group": "Immm", "property": "relaxed structure and formation energy", "method": {"name": "r²SCAN", "program": "dft", "known_error": "On alloys and other crystals with few anions or none in our tests, it missed measured formation enthalpies by 0.05 eV per atom and volumes by 1.5% on average. Its competing phases and elements may have used any of our builds. Put on one zero, their energies agreed within 0.13 meV per atom in nine of ten, but about one magnetic run in fifty ended in another state."}, "notes": ["A learned potential took the relaxation's first steps, and DFT finished it. No distortion of lower symmetry was looked for, except any that an order of spins or orbitals brings, so the crystal may be unstable against one.", "The hull is built from a list of measured and predicted phases of these elements, in the same method. Most of those were relaxed by a learned potential and then loosely by DFT, which in a few left the potential's cell as it was.", "In our tests the cohesive energies of 22 transition metals missed by 0.4 eV per atom on average, and a compound carries its elements' errors in proportion.", "The states at the Fermi level are averaged over about 0.1 eV.", "A label such as Pd1 counts that element's sites, in the structure's order.", "The formation energy is relative to fcc Pd (ferromagnetic in r²SCAN, unlike the real metal; the moments lower that metal by about 10 meV per Pd atom), fcc Al and diamond Ge.", "Our list of phases has no other structure of this formula, so none was compared."], "structure": {"cell": {"a": 3.989, "b": 7.039, "c": 11.748}, "sites": [["Pd", "4g", 0, 0.3074, 0], ["Pd", "4i", 0, 0, 0.1375], ["Pd", "8l", 0, 0.2237, 0.336], ["Al", "2b", 0, 0.5, 0.5], ["Ge", "4j", 0.5, 0, 0.3155]], "relaxed_in": "r²SCAN", "before_relaxation": {"source": "a calculated one from the Alexandria database", "space_group": "Immm", "cell": {"a": 4.035, "b": 7.105, "c": 11.822}, "sites": [["Pd", "4g", 0, 0.3074, 0], ["Pd", "4i", 0, 0, 0.1378], ["Pd", "8l", 0, 0.2241, 0.3362], ["Al", "2b", 0, 0.5, 0.5], ["Ge", "4j", 0.5, 0, 0.315]]}}, "values": {"formation_energy_eV_per_atom": -0.522, "energy_above_hull_meV_per_atom": 23, "cohesive_energy_eV_per_atom": 4.54, "band_gap_eV": 0.0, "states_at_fermi_level_per_eV_per_atom": 0.29, "unenhanced_sommerfeld_coefficient_mJ_per_K2_per_mol_of_atoms": 0.69, "density_g_per_cm3": 10.31, "volume_Å3_per_atom": 14.99, "magnetic_order": "none", "dimensions_of_bonding": 3, "is_polar": false, "nearest_neighbours_Å": {"Pd–Ge": 2.55, "Pd–Al": 2.57}, "neighbours": {"Pd1": "2 Ge at 2.56 Å, 7 Pd (2 at 2.70, 1 at 2.71 and 4 at 2.78 Å) and 2 Al at 2.94 Å", "Pd2": "2 Al at 2.57 Å, 8 Pd (2 at 2.70, 4 at 2.80 and 2 at 2.81 Å) and 2 Ge at 2.89 Å", "Pd3": "3 Ge (2 at 2.55 and 1 at 2.64 Å), 1 Al at 2.74 Å and 8 Pd at 2.78 to 3.15 Å", "Al": "12 Pd (4 at 2.57, 4 at 2.74 and 4 at 2.94 Å) [cuboctahedron]", "Ge": "10 Pd at 2.55 to 2.89 Å"}, "shortest_distances_of_other_pairs_Å": {"Al–Ge": 3.71, "Al–Al": 3.99, "Ge–Ge": 3.99}, "lowest_mixture_of_other_formulas": [{"formula": "Pd3Ge", "space_group": "Pnma", "share_of_atoms": 0.727, "formation_energy_eV_per_atom": -0.439, "structure_is_by_analogy": true}, {"formula": "Pd2Al", "space_group": "Pnma", "share_of_atoms": 0.273, "formation_energy_eV_per_atom": -0.828, "structure_is_from": "the Materials Project"}], "energy_above_that_mixture_meV_per_atom": 23}, "notes_on_the_results": {"notes": ["The relaxed crystal is itself among the listed phases, one from Alexandria.", "No lower state came from starting with parallel spins."]}, "run_times": {"relaxation_and_ground_state": ["The learned potential PET-MAD, first guess at the structure, which DFT may not use (11 atoms): 15 s on 4 vCPUs (AMD EPYC).", "r²SCAN single point, 5 runs (11 atoms): from 10 s (225 k-points, light settings) to 20 s (540 k-points) on 4 vCPUs (AMD EPYC), summing to 71 s.", "r²SCAN relaxation, 2 runs (11 atoms): 10 s (240 k-points, 6 steps) and 18 s (540 k-points, 7 steps) on 16 vCPUs (AMD EPYC).", "r²SCAN single point with band energies (11 atoms, 300 k-points, bands at 233 k-points): 18 s on 16 vCPUs (AMD EPYC).", "Together these used 18 vCPU-minutes."]}}